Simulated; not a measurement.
{"material": "Cmcm ScGe₂(010) on Pm-3n V₃Si(110)", "family": "joints between two conductors", "design": {"substrate": "V3Si", "film": "ScGe2", "fit": 1}, "method": "One abrupt interface between two stoichiometric slabs in vacuum, at 0 K, with the film strained to the substrate. Indices are on the axes of each space group's standard setting. Each crystal was relaxed beforehand in r²SCAN+rVV10 in VASP. The learned potential PET-MAD ranked its faces and endings, and with D3 chose the arrangement, and but for magnetic metals and some other magnets set the film's thinning and inner displacements and each slab's far face, which DFT holds as they are. r²SCAN+rVV10 in our DFT code (PAW, 480 eV, dipole correction) relaxed up to 6 Å on each side of the interface, and the same atoms of each slab alone, for up to three pairs of endings. The values are those of the pair with the highest work of separation less the cost of its two cuts, which is the potential's less what the bare slabs gain in DFT.", "check_against_measurements": {"summary": "The works were compared with published values for 30 pairs. The 6 pairs of solid elements, whose values rest on estimated surface energies, were 0.27 J/m² off (root mean square), but the 24 of a metal on a carbide, nitride or boride, mostly measured as liquid drops and then raised by 28% (the median by which the solid metals' calculated surface energies exceed their liquids' measured surface tensions), were 1.3 J/m² too high on average, and their differences hardly beat predicting none (1.15 against 1.26 J/m²). The work functions of 41 faces, nearly all of elements, were 0.31 eV off, and 0.11 eV too low on average. Works between other compounds, and the distance, are unchecked. About a fifth of the library was added after this comparison: most of its magnets, ordered alloys and semimetals, every crystal of over 24 atoms, and those with Pr, Nd or a noble gas.", "properties": {"work of separation": {"bar": "missed, with an error in a change of 1.18 J/m², against a bar of 0.45 and 1.44 for predicting no change", "least_change_taken_as_resolved": "1.45 J/m²"}, "contact potential": {"bar": "missed, with an error in a change of 0.41 eV, against a bar of 0.30 and 0.82 for predicting no change", "least_change_taken_as_resolved": "0.45 eV"}}}, "warnings": ["V₃Si is taken to have no magnetic order, and so has no spin here, whether or not r²SCAN would give it a moment.", "Nothing tests how far the two crystals would react in time, or whether this interface could be grown. Other faces, endings or oxygen contents can give very different values."], "caution": "Some of these results are doubtful; see the notes after them.", "substrate": {"formula": "V3Si", "space_group": "Pm-3n", "lattice_lengths_A": [4.673, 4.673, 4.673], "face": "(110)", "cells_in_the_ending": 1, "outer_planes_before_relaxing": "V₂, V₂ at 0.8 Å, V₂ at 1.7 Å, Si₂ at 2.5 Å", "on_the_relaxed_bare_face": "each element's outermost atom lies at a depth of 0.0 Å for V and 2.4 Å for Si", "bare_work_function_eV": 3.89}, "film": {"formula": "ScGe2", "space_group": "Cmcm", "lattice_lengths_A": [3.868, 14.955, 3.777], "face": "(010)", "cells_in_the_ending": 1, "outer_planes_before_relaxing": "Ge₂, Sc at 2.2 Å, Ge at 2.9 Å", "on_the_relaxed_bare_face": "each element's outermost atom lies at a depth of 0.0 Å for Ge and 3.7 Å for Sc", "note": "The lattice lengths are the unstrained crystal's, and the bare levels the strained film's.", "bare_work_function_eV": 4.75}, "fit": "6 cells of ScGe₂(010) on 3 of V₃Si(110), with [100] along [1-11], in 92.7 Å² and 168 atoms; the film is strained by +4.6% and +1.0% in the plane and −2.4% along its normal", "values": {"work_of_separation_J_per_m2": 4.54, "shortest_distance_across_A": 2.42, "contact_potential_eV": 0.86}, "standard_errors": {}, "definitions": {"work_of_separation_J_per_m2": "The energy to part the interface into two relaxed slabs, with the film still strained.", "shortest_distance_across_A": "The shortest distance between an atom of the substrate and one of the film.", "contact_potential_eV": "The film's work function less the substrate's, on the bare faces that join."}, "search": ["the learned potential PET-MAD, with D3's dispersion, relaxed 48 placings of 6 pairs of endings, and has a work of separation of 4.86 J/m² for this one", "V₃Si ends, before relaxing and in one cell of its face, in V₂, V₂ at 0.8 Å, V₂ at 1.7 Å, Si₂ at 2.5 Å", "ScGe₂ ends, before relaxing and in one cell of its face, in Ge₂, Sc at 2.2 Å, Ge at 2.9 Å"], "other_endings": ["in the same DFT with V₃Si ending in Si, V₂ at 0.8 Å, V₂ at 1.7 Å, V₂ at 2.5 Å (the cut goes through a plane of Si₂, and leaves it partly filled, with Si), which ranks 1.15 J/m² behind: contact potential +0.05 eV and work of separation 3.41 J/m², with a bare work function of 4.70 eV for V₃Si and Ge–V nearest across (its joined cell's furthest atom, of Ge, moved 2.39 Å; less sure, for a rearranged joined cell and a rearranged bare slab)", "in the same DFT with ScGe₂ ending in Sc, Ge at 0.7 Å, Ge at 2.4 Å, which ranks 1.53 J/m² behind: contact potential −0.95 eV and work of separation 3.02 J/m², with a bare work function of 2.94 eV for ScGe₂ and Ge–V nearest across (its joined cell's furthest atom, of Ge, moved 0.64 Å)"], "bonding": "shortest distance across 2.42 Å (Ge–V, the film's atom first); contacts within 1.17 times their covalent radii and 0.7 Å of both atoms' shortest: Ge–V 56.1 per nm² at 2.42–2.95 Å", "structure": {"cell_A": [[4.673, 6.609, 0.0], [-9.347, 6.609, 0.0], [0.0, 0.0, 40.32]], "symbols": "Si Si V V V V V V Si Si V V V V V V Si Si V V V V V V Si Si V V V V V V Si Si V V V V V V Si Si V V V V V V Si Si V V V V V V Si Si V V V V V V Si Si V V V V V V Si Si V V V V V V Si Si V V V V V V Si Si V V V V V V Sc Ge Ge Sc Ge Ge Sc Ge Ge Sc Ge Ge Sc Ge Ge Sc Ge Ge Sc Ge Ge Sc Ge Ge Sc Ge Ge Sc Ge Ge Sc Ge Ge Sc Ge Ge Sc Ge Ge Sc Ge Ge Sc Ge Ge Sc Ge Ge Sc Ge Ge Sc Ge Ge Sc Ge Ge Sc Ge Ge Sc Ge Ge Sc Ge Ge Sc Ge Ge Sc Ge Ge", "substrate_atoms": 96, "positions_from_the_learned_potential_A": [[-4.67, 6.54, 7.24], [-2.33, 9.98, 7.24], [-7.01, 5.86, 7.79], [-4.67, 10.65, 7.79], [-3.51, 8.26, 8.69], [-1.17, 8.26, 8.69], [-2.34, 10.82, 9.54], [-4.67, 12.3, 9.53], [-4.67, 9.9, 10.31], [-2.34, 6.62, 10.31], [-2.34, 9.08, 11.13], [-4.67, 7.44, 11.13], [-3.5, 11.56, 11.96], [-5.84, 4.96, 11.96], [-2.34, 7.44, 12.78], [-4.67, 9.09, 12.78], [-4.67, 6.61, 13.6], [-2.34, 9.91, 13.6], [-7.01, 5.78, 14.37], [-4.67, 10.74, 14.37], [-3.47, 8.23, 15.22], [-1.15, 8.25, 15.26], [-2.29, 10.73, 16.03], [-4.71, 12.4, 16.03], [-4.68, 9.89, 16.79], [-2.31, 6.58, 16.96], [-2.31, 9.03, 17.62], [-4.65, 7.52, 17.61], [-3.5, 11.57, 18.22], [-5.8, 5.03, 18.35], [-2.3, 7.45, 19.46], [-4.66, 9.29, 19.31], [-4.67, 13.15, 7.24], [2.34, 3.37, 7.24], [2.34, 5.86, 7.79], [0.0, 4.04, 7.79], [-8.18, 8.26, 8.69], [-5.84, 8.26, 8.69], [2.34, 4.22, 9.54], [-0.0, 5.69, 9.53], [-0.0, 3.29, 10.31], [-7.01, 6.62, 10.31], [-7.01, 9.08, 11.13], [-0.0, 0.83, 11.13], [1.17, 4.96, 11.96], [-5.84, 11.57, 11.96], [-7.01, 7.44, 12.78], [0.0, 2.48, 12.78], [0.0, 0.0, 13.6], [2.34, 3.3, 13.6], [2.33, 5.79, 14.42], [-0.01, 4.14, 14.44], [1.14, 1.68, 15.22], [-5.84, 8.26, 15.2], [2.3, 4.14, 16.07], [-0.01, 5.79, 16.12], [-0.03, 3.34, 16.96], [-7.0, 6.64, 16.79], [-7.03, 9.01, 17.61], [-0.02, 0.89, 17.62], [1.16, 4.97, 18.58], [-5.87, 11.5, 18.34], [-7.02, 7.24, 19.31], [-0.04, 2.47, 19.46], [0.0, 6.54, 7.24], [-2.33, 3.37, 7.24], [-2.34, 5.86, 7.79], [-4.67, 4.04, 7.79], [1.17, 8.26, 8.69], [-1.17, 1.65, 8.69], [-2.34, 4.22, 9.54], [-4.67, 5.69, 9.53], [-0.0, 9.9, 10.31], [2.33, 6.62, 10.31], [-2.34, 2.47, 11.13], [-0.0, 7.44, 11.13], [-3.5, 4.96, 11.96], [-1.17, 4.96, 11.96], [2.34, 7.44, 12.78], [0.0, 9.09, 12.78], [0.0, 6.61, 13.6], [-2.34, 3.3, 13.6], [-2.32, 5.78, 14.44], [-4.66, 4.13, 14.42], [1.17, 8.26, 15.26], [-1.18, 1.67, 15.26], [-2.32, 4.13, 16.12], [-4.63, 5.78, 16.07], [-4.64, 3.3, 16.91], [2.31, 6.62, 16.91], [-2.34, 2.42, 17.82], [0.01, 7.49, 17.82], [-3.49, 4.94, 18.59], [-1.16, 4.96, 18.7], [2.36, 7.29, 19.41], [-0.02, 9.23, 19.41], [-1.18, 4.96, 33.08], [1.55, 5.51, 32.94], [-0.01, 6.61, 31.09], [2.71, 7.16, 30.4], [1.55, 5.51, 28.27], [1.17, 8.27, 28.25], [-0.01, 6.62, 26.08], [0.38, 3.86, 25.46], [1.16, 8.27, 23.75], [1.49, 5.56, 23.25], [-2.35, 3.06, 20.35], [0.02, 6.86, 20.36], [1.16, 8.27, 33.08], [-0.79, 2.21, 32.94], [-2.35, 3.31, 31.09], [0.38, 3.86, 30.4], [-0.79, 2.21, 28.27], [-1.17, 4.96, 28.25], [-2.35, 3.32, 26.08], [2.72, 7.17, 25.46], [-1.17, 4.96, 23.78], [-0.85, 2.3, 23.0], [0.14, 4.38, 21.06], [-2.46, 5.55, 21.07], [-4.3, 7.17, 33.08], [-1.57, 7.72, 32.94], [-3.13, 8.81, 31.09], [-0.4, 9.37, 30.4], [-1.57, 7.72, 28.27], [-1.95, 10.47, 28.25], [-3.12, 8.82, 26.08], [-2.73, 6.07, 25.46], [-1.99, 10.4, 23.71], [-1.5, 7.64, 23.03], [-5.17, 4.61, 20.99], [-2.38, 10.08, 19.86], [-1.96, 10.47, 33.08], [-3.91, 4.41, 32.94], [-5.46, 5.51, 31.09], [-2.74, 6.06, 30.4], [-3.9, 4.41, 28.27], [-4.28, 7.17, 28.25], [-5.46, 5.52, 26.08], [-0.4, 9.37, 25.46], [-4.27, 7.17, 23.77], [-3.85, 4.38, 23.25], [-3.51, 8.56, 21.46], [-4.71, 6.8, 19.96], [1.94, 2.76, 33.08], [-4.68, 9.92, 32.94], [3.11, 4.41, 31.09], [-3.52, 11.57, 30.4], [-4.68, 9.92, 28.27], [4.28, 6.07, 28.25], [3.11, 4.42, 26.08], [-5.85, 8.27, 25.46], [4.31, 6.15, 23.71], [-4.81, 10.04, 23.22], [-4.62, 13.06, 19.86], [2.88, 5.29, 21.01], [4.27, 6.07, 33.08], [-7.02, 6.62, 32.94], [0.77, 1.1, 31.09], [-5.85, 8.26, 30.4], [-7.02, 6.61, 28.27], [1.95, 2.76, 28.25], [0.77, 1.11, 26.08], [-3.51, 11.57, 25.46], [1.92, 2.76, 23.77], [-6.89, 6.51, 23.23], [-6.97, 9.73, 19.96], [-8.17, 7.98, 21.46]], "relaxed_positions_A": [[-4.67, 6.54, 7.24], [-2.33, 9.98, 7.24], [-7.01, 5.86, 7.79], [-4.67, 10.65, 7.79], [-3.51, 8.26, 8.69], [-1.17, 8.26, 8.69], [-2.34, 10.82, 9.54], [-4.67, 12.3, 9.53], [-4.67, 9.9, 10.31], [-2.34, 6.62, 10.31], [-2.34, 9.08, 11.13], [-4.67, 7.44, 11.13], [-3.5, 11.56, 11.96], [-5.84, 4.96, 11.96], [-2.34, 7.44, 12.78], [-4.67, 9.09, 12.78], [-4.67, 6.61, 13.6], [-2.34, 9.91, 13.6], [-7.01, 5.79, 14.37], [-4.68, 10.73, 14.37], [-3.46, 8.23, 15.24], [-1.14, 8.25, 15.27], [-2.31, 10.76, 16.05], [-4.7, 12.38, 16.05], [-4.68, 9.88, 16.8], [-2.32, 6.59, 16.95], [-2.3, 9.05, 17.66], [-4.66, 7.51, 17.63], [-3.5, 11.57, 18.23], [-5.8, 5.02, 18.37], [-2.33, 7.48, 19.49], [-4.64, 9.29, 19.34], [-4.67, 13.15, 7.24], [2.34, 3.37, 7.24], [2.34, 5.86, 7.79], [0.0, 4.04, 7.79], [-8.18, 8.26, 8.69], [-5.84, 8.26, 8.69], [2.34, 4.22, 9.54], [-0.0, 5.69, 9.53], [-0.0, 3.29, 10.31], [-7.01, 6.62, 10.31], [-7.01, 9.08, 11.13], [-0.0, 0.83, 11.13], [1.17, 4.96, 11.96], [-5.84, 11.57, 11.96], [-7.01, 7.44, 12.78], [0.0, 2.48, 12.78], [0.0, 0.0, 13.6], [2.34, 3.3, 13.6], [2.33, 5.79, 14.42], [-0.01, 4.13, 14.44], [1.13, 1.68, 15.24], [-5.84, 8.26, 15.21], [2.3, 4.15, 16.09], [-0.01, 5.77, 16.14], [-0.02, 3.33, 16.95], [-7.01, 6.65, 16.8], [-7.02, 9.02, 17.63], [-0.04, 0.87, 17.66], [1.16, 4.96, 18.6], [-5.88, 11.5, 18.37], [-7.04, 7.24, 19.34], [-0.01, 2.43, 19.49], [0.0, 6.54, 7.24], [-2.33, 3.37, 7.24], [-2.34, 5.86, 7.79], [-4.67, 4.04, 7.79], [1.17, 8.26, 8.69], [-1.17, 1.65, 8.69], [-2.34, 4.22, 9.54], [-4.67, 5.69, 9.53], [-0.0, 9.9, 10.31], [2.33, 6.62, 10.31], [-2.34, 2.47, 11.13], [-0.0, 7.44, 11.13], [-3.5, 4.96, 11.96], [-1.17, 4.96, 11.96], [2.34, 7.44, 12.78], [0.0, 9.09, 12.78], [0.0, 6.61, 13.6], [-2.34, 3.3, 13.6], [-2.33, 5.78, 14.44], [-4.67, 4.13, 14.42], [1.17, 8.26, 15.27], [-1.19, 1.67, 15.27], [-2.33, 4.15, 16.14], [-4.63, 5.77, 16.09], [-4.64, 3.29, 16.92], [2.3, 6.63, 16.92], [-2.34, 2.44, 17.85], [0.0, 7.47, 17.85], [-3.49, 4.96, 18.6], [-1.17, 4.96, 18.67], [2.36, 7.31, 19.44], [-0.02, 9.21, 19.44], [-1.17, 4.96, 33.16], [1.55, 5.51, 33.02], [-0.0, 6.61, 31.17], [2.72, 7.16, 30.47], [1.55, 5.51, 28.35], [1.17, 8.27, 28.33], [-0.0, 6.62, 26.16], [0.39, 3.86, 25.54], [1.17, 8.27, 23.8], [1.48, 5.54, 23.3], [-2.34, 3.1, 20.37], [0.0, 6.82, 20.37], [1.16, 8.27, 33.16], [-0.78, 2.21, 33.02], [-2.34, 3.31, 31.17], [0.38, 3.86, 30.47], [-0.78, 2.21, 28.35], [-1.16, 4.96, 28.33], [-2.34, 3.31, 26.16], [2.72, 7.17, 25.54], [-1.17, 4.96, 23.88], [-0.86, 2.31, 23.03], [0.15, 4.33, 21.08], [-2.48, 5.59, 21.09], [-4.29, 7.17, 33.16], [-1.56, 7.72, 33.02], [-3.12, 8.81, 31.17], [-0.4, 9.36, 30.47], [-1.56, 7.71, 28.35], [-1.94, 10.47, 28.33], [-3.12, 8.82, 26.16], [-2.73, 6.07, 25.54], [-1.98, 10.39, 23.81], [-1.48, 7.62, 23.03], [-5.14, 4.61, 21.01], [-2.38, 10.08, 19.91], [-1.95, 10.47, 33.16], [-3.9, 4.41, 33.02], [-5.46, 5.51, 31.17], [-2.73, 6.06, 30.47], [-3.9, 4.41, 28.35], [-4.28, 7.17, 28.33], [-5.46, 5.52, 26.16], [-0.39, 9.37, 25.54], [-4.26, 7.18, 23.84], [-3.82, 4.39, 23.3], [-3.53, 8.55, 21.52], [-4.74, 6.82, 19.97], [1.94, 2.76, 33.16], [-4.68, 9.92, 33.02], [3.11, 4.41, 31.17], [-3.51, 11.57, 30.47], [-4.68, 9.92, 28.35], [4.29, 6.06, 28.33], [3.11, 4.42, 26.16], [-5.84, 8.27, 25.54], [4.32, 6.15, 23.81], [-4.81, 10.04, 23.27], [-4.62, 13.06, 19.91], [2.82, 5.3, 21.01], [4.28, 6.06, 33.16], [-7.02, 6.61, 33.02], [0.77, 1.1, 31.17], [-5.85, 8.26, 30.47], [-7.02, 6.61, 28.35], [1.95, 2.76, 28.33], [0.78, 1.11, 26.16], [-3.51, 11.57, 25.54], [1.92, 2.75, 23.84], [-6.88, 6.5, 23.28], [-6.95, 9.71, 19.97], [-8.16, 7.98, 21.52]], "largest_force_eV_per_A": 0.024}, "notes_on_the_results": {"warnings": ["The joined cell has rearranged, moving an atom of Ge in ScGe₂ by 2.7 Å, and another search could end elsewhere.", "The crystals have begun to react or mix, and the values include that. These atoms have lost at least half of their shortest bonds to their own crystal, and are bonded to the other: 3 Ge of ScGe₂ (from Sc to V).", "Alone, the slab of ScGe₂ has rearranged, moving an atom of Ge by 2.7 Å. Its bare levels are that slab's, and the work is measured against it."]}, "run_times": ["structure search with the learned potential PET-MAD and D3 (168 atoms): 400 s on 16 vCPUs (AMD EPYC).", "r²SCAN+rVV10 relaxation of a slab in our DFT code, 7 runs (72 to 168 atoms): 56 to 1,169 s each on 16 vCPUs (AMD EPYC, Intel Xeon).", "r²SCAN+rVV10 single point of a slab in our DFT code, 3 runs (168 atoms): 207 to 374 s each on 60 vCPUs (AMD EPYC, Intel Xeon).", "r²SCAN+rVV10 single point of a slab in our DFT code, 4 runs (72 to 96 atoms): 80 to 264 s each on 16 vCPUs (AMD EPYC, Intel Xeon)."]}